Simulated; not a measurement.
{"formula": "Ba2CaAg6", "space_group": "P6/mmm", "property": "relaxed structure and formation energy", "method": {"name": "r²SCAN", "program": "dft", "known_error": "On alloys and other crystals with few anions or none in our tests, it missed measured formation enthalpies by 0.05 eV per atom and volumes by 1.5% on average. Its competing phases and elements may have used any of our builds. Put on one zero, their energies agreed within 0.13 meV per atom in nine of ten, but about one magnetic run in fifty ended in another state."}, "notes": ["A learned potential took the relaxation's first steps, and DFT finished it. No distortion of lower symmetry was looked for, except any that an order of spins or orbitals brings, so the crystal may be unstable against one.", "The hull is built from a list of measured and predicted phases of these elements, in the same method. Most of those were relaxed by a learned potential and then loosely by DFT, which in a few left the potential's cell as it was.", "In our tests the cohesive energies of 22 transition metals missed by 0.4 eV per atom on average, and a compound carries its elements' errors in proportion.", "The states at the Fermi level are averaged over about 0.1 eV.", "The formation energy is relative to bcc Ba, fcc Ca and fcc Ag.", "Our list of phases has no other structure of this formula, so none was compared."], "values": {"formation_energy_eV_per_atom": -0.246, "energy_above_hull_meV_per_atom": 41, "cohesive_energy_eV_per_atom": 2.84, "band_gap_eV": 0.0, "states_at_fermi_level_per_eV_per_atom": 0.34, "unenhanced_sommerfeld_coefficient_mJ_per_K2_per_mol_of_atoms": 0.8, "density_g_per_cm3": 6.4, "volume_Å3_per_atom": 27.75, "magnetic_order": "none", "dimensions_of_bonding": 3, "is_polar": false, "nearest_neighbours_Å": {"Ag–Ag": 2.74, "Ca–Ag": 3.44, "Ba–Ag": 3.48}, "neighbours": {"Ba": "12 Ag at 3.48 Å", "Ca": "12 Ag at 3.44 Å", "Ag": "3 Ag (2 at 2.74 and 1 at 2.86 Å), 2 Ca at 3.44 Å and 4 Ba at 3.48 Å"}, "lowest_mixture_of_other_formulas": [{"formula": "BaAg2", "space_group": "P6/mmm", "share_of_atoms": 0.667, "formation_energy_eV_per_atom": -0.291, "structure_is_from": "the Materials Project"}, {"formula": "CaAg2", "space_group": "Imma", "share_of_atoms": 0.333, "formation_energy_eV_per_atom": -0.28, "structure_is_from": "the Materials Project"}], "energy_above_that_mixture_meV_per_atom": 41}, "structure": {"cell": {"a": 8.329, "c": 4.156}, "sites": [["Ba", "2c", "1/3", "2/3", 0], ["Ca", "1a", 0, 0, 0], ["Ag", "6k", 0.3285, 0, 0.5]], "relaxed_in": "r²SCAN", "before_relaxation": {"source": "a calculated one from the Alexandria database", "space_group": "P6/mmm", "cell": {"a": 8.519, "c": 4.032}, "sites": [["Ba", "2c", "1/3", "2/3", 0], ["Ca", "1a", 0, 0, 0], ["Ag", "6k", 0.3273, 0, 0.5]]}}, "notes_on_the_results": {"notes": ["The BaAg₂ in the mixture lies 7 meV per atom below a measured form, which is in space group Imma (COD 2009180).", "No lower state came from starting with parallel spins."]}, "run_times": {"relaxation_and_ground_state": ["The learned potential PET-MAD, first guess at the structure, which DFT may not use (9 atoms): 13 s on 4 vCPUs (AMD EPYC).", "r²SCAN single point, 5 runs (9 atoms): from 9 s (225 k-points, light settings) to 17 s (432 k-points) on 4 vCPUs (AMD EPYC), summing to 66 s.", "r²SCAN relaxation, 2 runs (9 atoms): 10 s (225 k-points, 5 steps) and 10 s (432 k-points, 4 steps) on 16 vCPUs (AMD EPYC).", "r²SCAN single point with band energies (9 atoms, 250 k-points, bands at 98 k-points): 11 s on 16 vCPUs (AMD EPYC).", "Together these used 14 vCPU-minutes."]}}